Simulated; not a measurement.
{"formula": "Bi3TaO7", "space_group": "P-1", "property": "point defect", "of": {"defect": "F on O's site", "site": ["O", "2i", 0.4743, 0.3807, 0.689]}, "method": {"name": "r²SCAN supercell at one k-point, searched from several starting structures in PBEsol, corrected for its size, and set against HSE06's band edges", "program": "VASP 6.6.1, with our DFT code for the band edges and the permittivity, and pydefect 0.10.1 for the correction"}, "notes": ["Only the nearest neighbours are listed, so longer bonds may be left out. In such a compound of Bi and Ta, HSE06's gap may be too wide as well as too narrow, and the levels' depths err with it. The edges' error also passes into the formation energies of charged states, and of those with a shallow or localised carrier.", "The remaining notes are on the crystal's structure and ground state.", "With spin–orbit coupling a gap in r²SCAN is usually too narrow, so it needn't be nearer the real one than the gap without."], "caution": "Some of these results are doubtful; see the notes after them.", "values": {"host_band_gap_eV": 3.73, "stable_charges": [1], "further_charges_may_be_stable": true, "transition_levels": [], "formation_energy_with_fermi_level_at_valence_band_top_eV": {"+1": -1.79}, "formation_energy_with_fermi_level_in_mid_gap_eV": 0.07, "growth_for_these_energies": {"favours_the_defect": "most", "chemical_potentials_from_elements_at_0_K_eV": {"F": -3.67, "O": -2.16}, "in_equilibrium_with": ["elemental Bi", "solid Bi₄Ta₂O₁₁ from the Materials Project", "solid BiOF from the Materials Project"]}}, "structure": {"cell": {"a": 6.668, "b": 6.979, "c": 7.626, "alpha": 73.2, "beta": 88.99, "gamma": 75.71}, "sites": [["Bi", "2i", 0.2596, 0.4903, 0.3798], ["Bi", "2i", 0.267, 0.5361, 0.8718], ["Bi", "2i", 0.4866, 0.0135, 0.7562], ["Ta", "1a", 0, 0, 0], ["Ta", "1b", 0, 0, 0.5], ["O", "2i", 0.0894, 0.9333, 0.7672], ["O", "2i", 0.1055, 0.6987, 0.1249], ["O", "2i", 0.1008, 0.6979, 0.5294], ["O", "2i", 0.2748, 0.0418, 0.4347], ["O", "2i", 0.2743, 0.0522, 0.0319], ["O", "2i", 0.4734, 0.3346, 0.1298], ["O", "2i", 0.4743, 0.3807, 0.689]], "relaxed_in": "r²SCAN", "starting_structure": "a guess, made by putting other elements into another crystal's structure, and relaxing or resizing it with learned potentials"}, "ground_state": {"method": "r²SCAN", "program": "our DFT code", "energy_above_hull_meV_per_atom": 0, "magnetic_order": "none"}, "notes_on_the_results": {"notes": ["Charges from +1 to −1 were calculated, in a supercell of 66 atoms whose images lie 10.0 Å apart. There, at one mean-value k-point, away from Γ, VASP relaxed 14 defect structures with PBEsol, and then, with r²SCAN, the best at each charge that the defect held. A relaxation stops, often at its first step in the second functional, once it is predicted to gain under 4 meV more in the first or 8 meV in the second, and that gain is counted. One that runs out of steps may have up to 50 meV left. The size correction (after Kumagai and Oba) uses a static permittivity of 40 to 120 by axis. Of three sites it is on the one that is lowest at a charge of +1, by 0.17 and 0.44 eV in PBEsol. Its other charges were started only there, and on another site its levels may differ. Of the seven sites that O has, only three were calculated.", "Aligned by the mean electrostatic potential, HSE06's valence-band top lies 0.49 eV below r²SCAN's, and its conduction-band bottom 0.25 eV above r²SCAN's, whose gap is 2.98 eV with the supercell's settings. These values leave out spin–orbit coupling, which narrows the ground state's gap by 0.37 eV. Unless it is said below, a deep level stays put while those edges move, so its depth changes by that edge's shift.", "At a charge of +1, it has 4 Bi at 2.40 to 2.64 Å and 3 O at 2.82 to 2.93 Å, where O had 4 Bi at 2.17 to 2.59 Å and 3 O at 2.82 to 2.94 Å. At a charge of −1, it has 3 Bi at 2.20 to 2.59 Å, where O had 4 Bi at 2.17 to 2.59 Å (of which 1 Bi is now 3.14 Å away), and lies 0.6 Å off the site, and one Bi atom has moved 1.0 Å off its site.", "The following capture's numbers are only for information, and aren't settled, since the energy of one of its two charges isn't. At a charge of 0 the defect can capture a hole from the valence-band top, which frees 3.25 eV. The atoms then move, by 4.1 amu^½ Å in mass-weighted distance, and give 1.11 eV to phonons, so the emission peaks at 2.13 eV. Of that relaxation, 0.28 eV is the correction for the cell's size, mostly for the ions' polarisation beyond it. The motion and its forces are only those within the cell. By the forces that set off that motion, the phonons' mean energy is 41 meV, and so the Huang–Rhys factor is 27. That makes the band 0.50 eV wide at half its height in the cold, and 0.62 eV at 300 K. The two states' parabolas cross 1.0 eV up, which is the classical barrier to capture without light. Any error in HSE06's gap passes into these energies. This capture is at the level (+1/0), 3.25 eV above the valence-band top and 0.48 eV below the conduction-band bottom. That isn't among the levels above, since the state at a charge of 0 misses being stable by 0.26 eV where it comes nearest. In that state the electron traps itself. 57% of its orbital is on one Bi, with 10% on one O nearby. The Bi's 6 bonds to O, of 2.15 to 2.66 Å, change by between −0.06 and +0.38 Å.", "At a charge of −1, but for the move of the conduction-band bottom to HSE06's, electrons are bound hardly more deeply than in the perfect crystal, if at all, and may lie on the host. So that charge isn't counted. Whether a charge more negative than +1 is stable isn't known, since that turns on an energy that this method can't give.", "These numbers aren't settled, and are only for information. With the Fermi level at the valence-band top, the formation energy came out at 1.46 eV at a charge of 0 and 4.18 eV at −1. Counted from the valence-band top, the runs put the level (+1/−1) at 2.99 eV.", "F₂ and O₂ are taken as no richer than at 1000 K and 1 bar, and all else is at 0 K. With the Fermi level less than 1.79 eV above the valence-band top its energy is below zero, so it would form until it had pushed the Fermi level back.", "The remaining notes are on the crystal's structure and ground state.", "Learned potentials relaxed some other structures of this formula and put them higher, and DFT didn't calculate them, so one may still be lower.", "Without spin–orbit coupling, a wide gap in r²SCAN of an oxide of Bi is typically within about 10% of the measured edge of absorption."], "on_the_method": {"known_error": "Twenty donors' levels were 0.15 eV from measured ones on average, but the seven deeper than 0.1 eV were 0.4 off and the worst 1.4; formation energies were 0.5 eV off for Schottky and Frenkel pairs, nearly all in halides, and a like calculation of neutral oxygen vacancies was 0.8 eV off."}}, "run_times": {"this_property": ["Our DFT code, r²SCAN single point (22 atoms, 36 k-points): 19 s on 4 vCPUs (AMD EPYC).", "Our DFT code, HSE06 single point with band energies (22 atoms, 18 k-points, bands at 5 k-points): 1.8 min on 16 vCPUs (AMD EPYC).", "Our DFT code, r²SCAN single point with band energies (22 atoms, 75 k-points, bands at 4 k-points): 15 s on 16 vCPUs (Intel Xeon).", "Our DFT code, r²SCAN DFPT Γ-point phonons, permittivity and Born charges with their ground state (22 atoms, 36 k-points, further k-points of its own for the field's response): 92 s on 16 vCPUs (AMD EPYC).", "Our DFT code, r²SCAN DFPT Γ-point phonons with their ground state (22 atoms, 120 k-points): 3.4 min on 16 vCPUs (AMD EPYC).", "pydefect, finite-size charge corrections, 21 runs: 2 to 4 s each on 4 vCPUs, summing to 51 s.", "Its runs, timed or not, include those on the perfect crystal, and any on an element, but not those behind its hull of competing phases."]}}